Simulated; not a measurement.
{"formula": "FeCrF6", "space_group": "R-3", "property": "relaxed structure and formation energy", "method": {"name": "r²SCAN+U (U = 2.5 eV on Fe and 1 eV on Cr)", "program": "dft", "known_error": "On oxides and halides with a U in our tests, it missed measured formation enthalpies by 0.03 eV per atom and volumes by 1% on average. Its competing phases and elements may have used any of our builds. Put on one zero, their energies agreed within 0.13 meV per atom in nine of ten, but about one magnetic run in fifty ended in another state."}, "notes": ["A learned potential took the relaxation's first steps, and DFT finished it. No distortion of lower symmetry was looked for, except any that an order of spins or orbitals brings, so the crystal may be unstable against one.", "The hull is built from a list of measured and predicted phases of these elements, in the same method. Most of those were relaxed by a learned potential and then loosely by DFT, which in a few left the potential's cell as it was.", "The energies of the metals with a U, and of O₂, F₂ and Cl₂, each have a shift that is fitted to measured formation enthalpies.", "In our tests on fluorides of Cr and Co, the method favoured the metal's higher valence by about 0.2 eV per metal atom, which bears on the energy above the hull.", "The formation energy is relative to Fe's fitted energy, Cr's fitted energy and F₂'s fitted energy.", "Our list of phases has no other structure of this formula, so none was compared.", "In our tests on five chlorides and bromides, the gap in r²SCAN with a U was up to 1.5 eV too narrow. We have tested no fluoride, whose gap may be several eV too narrow.", "r²SCAN+U can choose the wrong magnetic order, or give one to a crystal that really has none."], "structure": {"cell": {"a": 5, "c": 13.369}, "sites": [["Fe", "3a", 0, 0, 0], ["Cr", "3b", 0, 0, 0.5], ["F", "18f", 0.0035, 0.3796, 0.2494]], "relaxed_in": "r²SCAN+U (U = 2.5 eV on Fe and 1 eV on Cr)", "before_relaxation": {"source": "a calculated one from the Alexandria database", "space_group": "R-3", "cell": {"a": 5.142, "c": 13.542}, "sites": [["Fe", "3a", 0, 0, 0], ["Cr", "3b", 0, 0, 0.5], ["F", "18f", 0.0015, 0.3896, 0.2498]]}}, "values": {"formation_energy_eV_per_atom": -2.838, "energy_above_hull_meV_per_atom": 3, "band_gap_eV": 2.43, "gap_is_direct": false, "least_direct_gap_eV": 2.44, "density_g_per_cm3": 3.82, "volume_Å3_per_atom": 12.06, "magnetic_order": "ferrimagnetic", "kind_of_order_is_decided_in_this_method": true, "net_moment_μB_per_formula_unit": 2.0, "dimensions_of_bonding": 3, "is_polar": false, "nearest_neighbours_Å": {"Cr–F": 1.91, "Fe–F": 1.94}, "neighbours": {"Fe": "6 F at 1.94 Å [FeF₆ octahedron]", "Cr": "6 F at 1.91 Å [CrF₆ octahedron]", "F": "1 Cr at 1.91 Å and 1 Fe at 1.94 Å (Cr–F–Fe 143°)"}, "shortest_distances_of_other_pairs_Å": {"Fe–Cr": 3.65}, "lowest_mixture_of_other_formulas": [{"formula": "CrF3", "space_group": "R-3c", "share_of_atoms": 0.5, "formation_energy_eV_per_atom": -3.044, "structure_is_from": "the Materials Project"}, {"formula": "FeF3", "space_group": "R-3c", "share_of_atoms": 0.5, "formation_energy_eV_per_atom": -2.638, "structure_is_from": "the Materials Project"}], "energy_above_that_mixture_meV_per_atom": 3}, "notes_on_the_results": {"notes": ["Through its 6 F, Fe shares corners with 6 Cr. Through its 6 F, Cr shares corners with 6 Fe.", "The relaxed crystal is itself among the listed phases, one built by analogy with a form of NiCrF₆.", "Occupations of the d shells' natural orbitals, out of 1 for each spin, with U = 1 eV on Cr and 2.5 eV on Fe: Fe, majority 0.99 × 5 and minority 0.19 × 2, 0.09, 0.08 × 2; Cr, majority 0.96 × 3, 0.23 × 2 and minority 0.20 × 2, 0.09 × 3.", "The band gap is indirect, from a point near k = (0.45, −0.33, 1.2) to a point near k = (0.27, −0.26, 0.49). Both edges of the gap belong to the minority spin. The least direct gap within one spin lies at the zone-boundary point k = (0, 0.5, 1). Here k is in the reciprocal axes of the conventional cell."]}, "run_times": {"relaxation_and_ground_state": ["The learned potential PET-OMat, first guess at the structure, which DFT may not use (8 atoms): 9 s on 4 vCPUs (AMD EPYC).", "r²SCAN+U single point, 10 runs (spin-polarised): from 7 s (8 atoms, 4×4×4 k-mesh, light settings) to 19 s (8 atoms, 432 k-points) on 4 vCPUs (AMD EPYC), summing to 1.9 min.", "r²SCAN+U single point, 2 runs (32 atoms, 16 k-points, spin-polarised, light settings): 9 to 13 s each on 16 vCPUs (AMD EPYC).", "r²SCAN+U relaxation, 2 runs (8 atoms, 98 k-points, spin-polarised): 15 s (7 steps) and 16 s (6 steps) on 4 vCPUs (AMD EPYC).", "r²SCAN+U single point (8 atoms, 4×4×4 k-mesh, light settings): 7 s on 4 vCPUs (AMD EPYC).", "r²SCAN+U single point with band energies, 2 runs (8 atoms, 432 k-points, spin-polarised): 9 s (bands at 47 k-points) and 11 s (bands at 114 k-points) on 16 vCPUs (AMD EPYC).", "r²SCAN+U single point with band energies (8 atoms, 432 k-points, bands at 15 k-points, spin-polarised): 17 s on 4 vCPUs (AMD EPYC).", "Together these used 23 vCPU-minutes."]}}